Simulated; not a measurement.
{"formula": "Na3VOS3", "space_group": "Cmc2_1", "property": "surface energy and band edges", "of": {"face": "(0 1 0)", "termination": "Na3S3, with VO at 0.95 Å beneath it as cut"}, "method": {"name": "r²SCAN on a slab, with HSE06 for the band edges that are marked so", "program": "dft", "known_error": "In our tests on ten faces, ionisation energies were on average 0.4 eV off in HSE06 and 0.8 in r²SCAN, and up to 1.1 and 1.7 too low (MgO), and seven faces' affinities 0.3 and 0.4 eV off on average, and up to 0.9 and 1.2; the surface energy is untested."}, "notes": ["The cut breaks 10.6 Na–S (2.82 to 2.91 Å) bonds per nm², for the two new faces together.", "The slab is bare and stoichiometric. A learned potential (PET-OMat) chose its cut and starting positions, from which r²SCAN relaxed it, with its middle held. A reconstruction may have been missed.", "The remaining notes are on the crystal's structure and ground state.", "In our tests on thirteen oxides of pentavalent V, the gap in r²SCAN was from 13% narrower than the measured one to 30% wider, and more often wider."], "structure": {"cell": {"a": 9.652, "b": 11.871, "c": 5.87}, "sites": [["Na", "4a", 0, 0.1186, 0], ["Na", "8b", 0.2065, 0.3794, 0.02], ["V", "4a", 0, 0.2965, 0.419], ["O", "4a", 0, 0.3014, 0.1374], ["S", "4a", 0, 0.1187, 0.5158], ["S", "8b", 0.1895, 0.376, 0.5344]], "relaxed_in": "r²SCAN", "starting_structure": "a measured one from the Crystallography Open Database", "slab": {"atoms": 48, "thickness_A": 17.8, "surface_cell": {"a": 5.87, "b": 9.65, "gamma": 90.0}}}, "values": {"surface_energy_J_per_m2": 0.18, "ionisation_energy_eV": 5.62, "electron_affinity_eV": 3.44, "ionisation_energy_hse06_eV": 5.96, "electron_affinity_hse06_eV": 3.09, "gap_at_face_eV": 2.18, "tensile_surface_stress_averaged_over_directions_N_per_m": 0.3, "outer_atoms_move_out_from_slab_middle_A": {"S": 0.02, "Na": {"least": -0.2, "greatest": -0.01}}}, "ground_state": {"method": "r²SCAN", "program": "dft", "energy_above_hull_meV_per_atom": 0, "magnetic_order": "none"}, "run_times": {"this_property": ["The learned potential PET-OMat, first guess at the structure, which DFT may not use (16 atoms): 14 s on 4 vCPUs (AMD EPYC).", "The learned potential PET-OMat, screening and relaxations of candidate slabs, 3 runs (at most 128 atoms): from 74 s (1 face) to 7.7 min (12 faces) on 16 vCPUs (AMD EPYC), summing to 11 min.", "r²SCAN relaxation in a fixed cell, 6 runs (cell with vacuum): from 14 s (32 atoms, 6 k-points, 4 steps) to 38 s (80 atoms, 6 k-points, 4 steps) on 16 vCPUs (AMD EPYC), summing to 2.4 min.", "r²SCAN single point, 7 runs: from 16 s (16 atoms, 40 k-points) to 41 s (32 atoms, 12 k-points, cell with vacuum) on 4 vCPUs (AMD EPYC), summing to 3.0 min.", "r²SCAN single point, 5 runs (cell with vacuum): from 15 s (32 atoms, 12 k-points) to 32 s (80 atoms, 8 k-points) on 16 vCPUs (AMD EPYC), summing to 99 s.", "r²SCAN single point with band energies, 3 runs (cell with vacuum): from 37 s (48 atoms, 12 k-points, bands at 22 k-points) to 72 s (80 atoms, 8 k-points, bands at 18 k-points) on 16 vCPUs (AMD EPYC), summing to 2.5 min.", "r²SCAN single point with band energies (16 atoms, 36 k-points, bands at 1 k-point): 14 s on 4 vCPUs (AMD EPYC).", "HSE06 single point with band energies (16 atoms, 36 k-points, bands at 1 k-point): 22 s on 16 vCPUs (AMD EPYC).", "HSE06 single point, 3 runs (6 k-points, cell with vacuum): from 40 s (32 atoms) to 1.7 min (48 atoms) on 16 vCPUs (AMD EPYC), summing to 3.2 min.", "Together these used 5.8 vCPU-hours.", "These runs were for 3 cuts of its faces together."]}}